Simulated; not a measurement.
{"formula": "FeSO4·H2O", "space_group": "C2/c", "property": "relaxed structure and ground state", "method": {"name": "r²SCAN+U (U = 2.5 eV on Fe)", "program": "dft", "in_general": "The crystal is relaxed with density functional theory in a plane-wave PAW code, using r²SCAN+U, with spin. That is r²SCAN, a meta-GGA functional, with Dudarev's U of 1.4 eV on Ti, 1 eV on V, 1 eV on Cr, 1.7 eV on Mn, 2.5 eV on Fe, 2.3 eV on Co, 2.4 eV on Ni, 2.7 eV on Mo and 3 eV on W. DFT starts from a learned potential's guess (PET-MAD or PET-OMat) where that lies near the starting structure, and from the starting structure too where the guess goes far. A few collinear magnetic orders are tried wherever a moment survives, and the relaxation keeps the starting symmetry unless such an order, or an order of the orbitals, lowers it. All this is at 0 K, for perfectly ordered crystals, without zero-point energy, spin–orbit coupling or long-range dispersion forces. Each U acts on the metal's d orbitals, made orthogonal to its neighbours' orbitals. Shinagawa et al. fitted the values to oxides' enthalpies and cathodes' voltages (2026, arXiv:2611.35542), and we refitted V's and Fe's to measured enthalpies, since theirs act on other orbitals and are too strong on these. With a U the d electrons can settle in several states. So where a magnetic ion's electrons have a choice of orbitals, or a magnet has little or no gap, the DFT code searches for the lowest state within the cell. Where its orbitals have less symmetry than the crystal, the atoms are free to follow. Bonding puts some charge into orbitals that are formally empty, most often under 0.4 of an electron for each orbital and spin, but up to about 0.75 in those that point at the anions around trivalent or tetravalent Mn or Ni. So a d shell's printed occupations add up to more than its ion's count, by about 0.3 for a divalent ion in an oxide, 1 for a trivalent one, 2 for a tetravalent one, and 2 to 4.5 where it is formally empty.", "caveats": ["The reference energies of O₂, F₂, Cl₂ and each metal with a U, and most values of U, were fitted to measured formation enthalpies, which may have included this crystal's.", "Iron's U was chosen here to suit measured enthalpies, one measured voltage and the measured band gap of Fe₂O₃."]}, "caution": "Some of these results are doubtful; see the notes after them.", "structure": {"cell": {"a": 6.983, "b": 7.675, "c": 7.635, "beta": 116.04}, "sites": [["Fe", "4c", 0.25, 0.25, 0], ["H", "8f", 0.0859, 0.033, 0.7073], ["S", "4e", 0, 0.4097, 0.25], ["O", "4e", 0, 0.8923, 0.25], ["O", "8f", 0.0158, 0.3014, 0.0986], ["O", "8f", 0.1925, 0.4759, 0.8383]], "relaxed_in": "r²SCAN+U (U = 2.5 eV on Fe)", "starting_structure": "a measured one from the Crystallography Open Database", "before_relaxation": {"space_group": "C2/c", "cell": {"a": 7.116, "b": 7.518, "c": 7.599, "beta": 116.31}, "sites": [["Fe", "4c", 0.25, 0.25, 0], ["H", "8f", 0.0475, 0.0166, 0.6871], ["S", "4e", 0, 0.3962, 0.25], ["O", "4e", 0, 0.8989, 0.25], ["O", "8f", 0.0289, 0.2839, 0.1058], ["O", "8f", 0.1868, 0.4918, 0.8499]]}}, "values": {"volume_Å3_per_atom": 10.21, "density_g_per_cm3": 3.07, "formation_energy_eV_per_atom": -1.484, "band_gap_eV": 3.67, "least_direct_gap_eV": 3.67, "magnetic_order": "antiferromagnetic", "net_spin_moment_μB_per_formula_unit": 0.0, "largest_atomic_spin_moment_μB": 3.47}, "measured": ["Measured at 298 K: a = 7.116 Å, b = 7.518 Å, c = 7.599 Å and β = 116.31° (Kaduk, Acta Crystallographica B, 2002; COD 2103101). The relaxed volume is 0.9% larger. In the measured cell, the relaxed fractional coordinates put every atom but H within 0.17 Å of its measured place, and every H within 0.28 Å. A measured place of H is often rough, above all where it was found with X-rays, which hardly see H and put it too near the atom that it is bonded to."], "notes_on_the_results": {"notes": ["Relaxed FeSO₄·H₂O: space group C2/c, 18 atoms in the primitive cell, 10.21 Å³ per atom, 3.07 g/cm³", "Neighbours: Fe has 6 O (2 at 2.06, 2 at 2.12 and 2 at 2.23 Å) [FeO₆ octahedron, angles 86 to 94°]. H has 1 O at 0.98 Å, and faces 1 O at 1.78 Å (O–H···O 156°). S has 4 O (2 at 1.47 and 2 at 1.50 Å). O1 has 2 H at 0.98 Å (109° apart) and 2 Fe at 2.23 Å (Fe–O–Fe 121°). O2 has 1 S at 1.47 Å and 1 Fe at 2.12 Å (S–O–Fe 136°). O3 has 1 S at 1.50 Å and 1 Fe at 2.06 Å (S–O–Fe 132°). The shortest Fe–Fe distance is 3.88 Å.", "DFT ends in this structure both from the starting structure and from a learned potential's guess.", "Formation energy: −1.484 eV per atom, from Fe's fitted energy, H₂ molecules, orthorhombic S₈ (space group Fddd) and O₂'s fitted energy.", "Magnetism: antiferromagnetic, with no net moment. Spins are opposed in all of the Fe–Fe pairs at 3.88 Å and in all at 5.19 Å. The spins form alternating (100) layers, 3.1 Å apart. The moments within atomic spheres, whose radii are about 0.4 of each atom's shortest bond and so grow with it, are Fe ±3.47 μB.", "This is the lowest state found from ten collinear starts. On the structure relaxed from parallel spins, rougher runs with fewer k-points give the states these energies in meV per Fe, by the share of Fe–Fe pairs that are opposed: this order (all at 3.88 Å and all at 5.19 Å), −7.7; all at 3.88 Å and half at 5.19 Å, −5.8; half at 3.88 Å and all at 5.19 Å, −4.8; all at 3.88 Å and none at 5.19 Å, −4.7; parallel, 0. With the full k-points, and relaxed only where that promised a gain, this state lies 7.6 meV per Fe below parallel spins. Relaxing this order promised next to no gain, so its structure is the one to which the parallel start relaxed. The list leaves out further states, from −3.8 up.", "Occupations of the d shells' natural orbitals, out of 1 for each spin, with U = 2.5 eV on Fe: Fe, majority 1.00 × 3, 0.99 × 2 and minority 0.99, 0.11, 0.07, 0.03, 0.02.", "These electrons may settle in several states, and this is the lowest that a search found in this cell.", "Band gap (r²SCAN+U): 3.67 eV, direct. That is in the zone of the magnetic cell, which is twice as large as the crystal's primitive cell and folds its bands."]}, "run_times": {"this_calculation": ["r²SCAN+U single point, 14 runs: from 8 s (18 atoms, 36 k-points, light settings) to 27 s (36 atoms, 18 k-points, spin-polarised, light settings) on 4 vCPUs, summing to 4.2 min.", "r²SCAN+U single point, 9 runs (spin-polarised): from 8 s (36 atoms, 24 k-points, light settings) to 24 s (36 atoms, 120 k-points) on 16 vCPUs, summing to 2.1 min.", "r²SCAN+U search for the lowest filling of the orbitals, 3 runs (spin-polarised, light settings): from 20 s (36 atoms, 8 k-points) to 88 s (18 atoms, 18 k-points) on 4 vCPUs (AMD EPYC), summing to 3.2 min.", "r²SCAN+U relaxation, 2 runs (18 atoms, spin-polarised): 12 s (32 k-points, 8 steps) and 14 s (48 k-points, 7 steps) on 16 vCPUs (AMD EPYC).", "r²SCAN+U single point with band energies, 2 runs (36 atoms, 120 k-points, spin-polarised): 25 s (bands at 32 k-points) and 36 s (bands at 76 k-points) on 16 vCPUs (AMD EPYC).", "Together these used 86 vCPU-minutes."]}}